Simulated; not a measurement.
{"formula": "Cu2ZnSiSe4", "space_group": "Pmn2_1", "property": "spontaneous polarisation and its reversal", "method": {"name": "r²SCAN, with a search for a non-polar structure from which the Berry phase could be followed, at 0 K", "program": "The DFT code, with our own scripts for that search"}, "notes": ["The reference was relaxed with its symmetry held, and is given with its own axes, origin and order of sites.", "The remaining notes are on the crystal's structure and ground state.", "r²SCAN puts Cu's and Ag's filled d levels too high, so such a compound's gap is typically 0.6 to 1.1 eV too narrow, and can close."], "caution": "Some of these results are doubtful; see the notes after them.", "values": {"spontaneous_polarisation_μC_per_cm2": null, "switching_barrier_upper_bound_meV_per_atom": null, "polar_well_depth_upper_bound_meV_per_atom": null, "ideal_switching_field_upper_bound_MV_per_cm": null, "reference_energy_above_the_crystal_meV_per_atom": 256, "reference_structure": {"space_group": "Pmmn", "origin_choice": 2, "cell": {"a": 6.053, "b": 8.108, "c": 7.059}, "sites": [["Cu", "4e", 0.25, 0.5084, 0.1721], ["Zn", "2a", 0.25, 0.25, 0.6491], ["Si", "2b", 0.25, 0.75, 0.6723], ["Se", "2a", 0.25, 0.25, 0.3164], ["Se", "2b", 0.25, 0.75, 0.3516], ["Se", "4e", 0.25, 0.5089, 0.8384]]}}, "structure": {"cell": {"a": 7.738, "b": 6.772, "c": 6.452}, "sites": [["Cu", "4b", 0.2478, 0.1732, 0], ["Zn", "2a", 0, 0.3484, 0.4899], ["Si", "2a", 0, 0.6688, 0.99], ["Se", "2a", 0, 0.3494, 0.8726], ["Se", "2a", 0, 0.6813, 0.3472], ["Se", "4b", 0.2399, 0.8369, 0.8704]], "relaxed_in": "r²SCAN", "starting_structure": "a calculated one from the Materials Project"}, "ground_state": {"method": "r²SCAN", "program": "dft", "energy_above_hull_meV_per_atom": 4, "magnetic_order": "none"}, "notes_on_the_results": {"notes": ["No polarisation or barrier is given. The reference is a non-polar structure halfway to the reversed crystal, but it has no gap, or one under 0.15 eV, in r²SCAN (whose gaps are usually too narrow). Routes that move the atoms far, as a large turn of a group does, or that shear the cell much, as sliding layers do, aren't tried.", "With no path to it, a reference this high says little of how firmly the crystal is polar, and no depth is given for the polar well."], "on_the_method": {"known_error": "In our tests on eight crystals a second program repeated the reference's energy within about 4 meV per atom, but those references all had sound paths to their crystals, and lay less than 200 meV per atom above them."}}, "run_times": {"this_property": ["r²SCAN relaxation, 4 runs (16 atoms): from 26 s (252 k-points, 2 steps) to 57 s (54 k-points, 14 steps) on 16 vCPUs (AMD EPYC), summing to 2.5 min."]}}